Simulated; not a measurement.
{"formula": "BaBeCl4", "space_group": "P2_1/m", "property": "refractive index and optical absorption", "method": {"name": "r²SCAN+rVV10 by independent particles, moved to HSE06's gap, without excitons, local fields, phonons or spin–orbit coupling", "program": "dft", "known_error": "In our tests on 54 crystals with direct gaps over 1.2 eV, it missed the refractive index measured below the gap by 3% on average, while Abbe numbers were about a quarter too high, and absorption near the edge was often only half the measured."}, "notes": ["The onsets rest on HSE06's gap, which is too narrow in such halides, and leave out excitons, which lower a real edge and so take back part of that error. In our tests on five, that gap lay from 1.5 eV under the measured edge of absorption to 0.3 above it.", "Coordinates of k are in the reciprocal axes of the conventional cell.", "The remaining notes are on the crystal's structure and ground state.", "The gap of a halide in r²SCAN+rVV10 is typically 25 to 35% too narrow, by our tests."], "structure": {"cell": {"a": 5.92, "b": 9.275, "c": 6.078, "beta": 98.77}, "sites": [["Ba", "2e", 0.1189, 0.25, 0.1632], ["Be", "2e", 0.6061, 0.25, 0.6718], ["Cl", "2e", 0.2658, 0.25, 0.6822], ["Cl", "2e", 0.6504, 0.25, 0.3498], ["Cl", "4f", 0.2472, 0.5743, 0.165]], "relaxed_in": "r²SCAN+rVV10", "starting_structure": "a calculated one from the Alexandria database"}, "values": {"refractive_index_at_long_wavelengths": 1.67, "electronic_permittivity": 2.81, "refractive_index_at_589_nm": 1.69, "refractive_index_at_589_nm_by_polarisation": {"at 39° from c": 1.68, "along b": 1.69, "at 48° from a": 1.71}, "birefringence_at_long_wavelengths": 0.028, "birefringence_at_589_nm": 0.029, "abbe_number": 51, "onset_of_direct_absorption_at_1_per_μm_eV": 7.47, "onset_above_band_gap_eV": 0.23, "onset_of_direct_absorption_at_10_per_μm_eV": 7.68, "direct_absorption_at_589_nm_per_μm": 0, "efficiency_of_an_ideal_solar_cell_0.5_μm_thick_by_direct_absorption_percent": 0.0}, "ground_state": {"method": "r²SCAN+rVV10", "program": "dft", "energy_above_hull_meV_per_atom": 21, "magnetic_order": "none"}, "notes_on_the_results": {"notes": ["Every transition is moved up by 0.90 eV, which makes the least direct gap 7.41 eV, as in HSE06. The band gap in HSE06 is 7.25 eV, and without phonons nothing is absorbed between the two.", "The transition across r²SCAN+rVV10's least direct gap, at a point near k = (0.39, 0.12, −0.1), is weak: its Kane energy 2|p|²/m is 0.14 eV, as a mean over polarisations. The first transition at that point whose mean Kane energy is 1 eV or more lies 0.64 eV higher.", "Some polarisation reaches 1 per μm at 7.42 eV, and at 7.52 eV all of them do, a spread of 0.10 eV. The first polarisation lies at 9° from a and the last along b, 90° apart.", "Up to 14 eV, the mean ε₂, smoothed by 0.1 eV, has peaks of 5.0 at 9.0 eV and 4.4 at 11.5 eV.", "The remaining notes are on the crystal's structure and ground state.", "The crystal lies 21 meV per atom above another structure of this formula, one built by analogy with a form of SrBeF₄, in space group P2_1/c."]}, "run_times": {"this_property": ["HSE06 single point with band energies (12 atoms, 20 k-points, bands at 9 k-points): 13 s on 16 vCPUs (AMD EPYC).", "r²SCAN+rVV10 single point with independent-particle optics (12 atoms, 63 k-points, 119 bands, k·p interpolation between the k-points): 68 s on 4 vCPUs (AMD EPYC).", "r²SCAN+rVV10 single point with independent-particle optics (12 atoms, 63 k-points, 1 k-point for the optics, 52 empty bands): 32 s on 4 vCPUs (Intel Xeon).", "Together these used 10 vCPU-minutes."]}}